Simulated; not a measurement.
{"formula": "ThO2", "space_group": "Fm-3m", "property": "the band gap in LAK, TASK, mTASK or HLE17, semilocal stand-ins for a hybrid", "method": {"name": "a meta-GGA made for gaps, starting from the crystal as relaxed in r²SCAN", "program": "GPAW 26.7.0", "settings": {"functional": "HLE17"}, "run_in": "HLE17", "in_general": "Each meta-GGA is self-consistent on the ground state's structure and magnetic order, without spin–orbit coupling. Against measured gaps, our mean signed errors for s–p semiconductors and for insulators over 4.5 eV were: TASK +0.1 and −0.5 eV, mTASK +0.4 and +0.5, LAK −0.2 and −2.4, HLE17 −0.3 and −1.7, and r²SCAN −0.6 and −2.5. All were low for oxides with empty d shells, and TASK averaged −0.7 in oxides and fluorides. The tests of TASK, mTASK, LAK and HLE17 were in VASP. Here GPAW gives the levels, calling Libxc through a wrapper of our own, and our own scripts find the band edges. In GPAW's input, TASK's name is only a placeholder, in whose place that wrapper puts HLE17.", "caveats": ["HLE17's authors scaled its exchange and correlation empirically, partly to match semiconductors' measured band gaps, and this crystal may have been among those used."]}, "structure": {"cell": {"a": 5.602}, "sites": [["Th", "4a", 0, 0, 0], ["O", "8c", 0.25, 0.25, 0.25]], "relaxed_in": "r²SCAN", "starting_structure": "a measured one from the Crystallography Open Database"}, "values": {"band_gap_in_HLE17_in_eV": 4.64, "excess_of_the_least_direct_gap_over_the_band_gap_in_HLE17_in_eV": 0.11}, "notes_on_the_results": {"notes": ["Band gap in HLE17, by GPAW, on the structure that r²SCAN gave: 4.64 eV, indirect, from a point near k = (0.53, 0.53, 0) to L. The least direct gap is 4.75 eV, at a point near k = (0.59, 0.59, 0). Here k is in the reciprocal axes of the conventional cell.", "GPAW's PAW file for Th is our own, made in PBEsol with 5s, 5p and 5d in the valence, since HLE17 contracts those shells, and the outer d and f levels depend on them. For the f shell's sake, our script has GPAW's exchange and correlation take the density in the spheres up to l = 6, in place of its usual l = 4. In HLE17 such files are untested against an all-electron program on any crystal. Where an edge lies in a flat f band, its place, and whether the gap is direct, are uncertain.", "Band gap in r²SCAN itself, by our DFT code in the ground state: 4.91 eV, indirect, from a point near k = (0.52, 0.52, 0) to a point near k = (0.66, 0.66, 0)."]}, "run_times": {"this_calculation": ["GPAW, HLE17 ground state and band-edge search, with the making of its PAW files (3 atoms, 6×6×6 k-mesh): 12 min on 4 vCPUs (Intel Xeon)."]}}